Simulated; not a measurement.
{"formula": "Sr2Mn2O5", "space_group": "Pbam", "property": "magnetic ground state among collinear orders", "method": {"name": "r²SCAN+U (U = 1.7 eV on Mn)", "program": "dft", "known_error": "On oxides and halides with a U in our tests, it told rightly whether a magnet has a net moment or is an antiferromagnet in 158 of 184, missed measured ordered moments by 0.3 μB on average, and gave an order to 10 of 11 that really have none."}, "notes": ["The moments are spins alone, and a site's is that within a sphere whose radius is about 0.4 of its atom's shortest bond.", "A label such as O3 counts that element's sites, in the structure's order.", "In our tests on oxides, the gap in r²SCAN with a U missed measured ones by 0.5 eV on average, and was about as often too wide as too narrow."], "caution": "Some of these results are doubtful; see the notes after them.", "values": {"magnetic_order": "antiferromagnetic", "kind_of_order_is_decided_in_this_method": true, "net_moment_μB_per_formula_unit": 0.0, "site_moments_μB": {"Mn": [3.19, -3.19], "O3": [0.05, -0.05]}, "list_of_orders": [{"order": "the ground state's order (spins opposed in all of the Mn–Mn pairs at 3.77 Å, all at 3.81 Å, none at 3.91 Å and all at 3.93 Å)", "energy_meV_per_magnetic_atom": -33}, {"order": "spins opposed in all of the Mn–Mn pairs at 3.77 Å, none at 3.81 Å, none at 3.91 Å and all at 3.93 Å", "energy_meV_per_magnetic_atom": -23}, {"order": "spins opposed in none of the Mn–Mn pairs at 3.77 Å, all at 3.81 Å, none at 3.91 Å and none at 3.93 Å", "energy_meV_per_magnetic_atom": -15.7}, {"order": "parallel spins", "energy_meV_per_magnetic_atom": 0}, {"order": "spins opposed in all of the Mn–Mn pairs at 3.77 Å, all at 3.81 Å, all at 3.91 Å and all at 3.93 Å", "energy_meV_per_magnetic_atom": 39}]}, "structure": {"cell": {"a": 5.518, "b": 10.771, "c": 3.816}, "sites": [["Sr", "4g", 0.2105, 0.1359, 0], ["Mn", "4h", 0.2369, 0.3793, 0.5], ["O", "2b", 0, 0, 0.5], ["O", "4g", 0.2111, 0.3961, 0], ["O", "4h", 0.0318, 0.7276, 0.5]], "relaxed_in": "r²SCAN+U (U = 1.7 eV on Mn)", "starting_structure": "a measured one from the Crystallography Open Database"}, "measured": ["The measured magnetic order is antiferromagnetic, in a pattern doubling the 3.8 Å axis, at 20 K, by neutron diffraction, on a powder (Mori et al., Journal of Alloys and Compounds, 2000).", "The measured ordered moment of its Mn atoms is 3.44 μB, at 20 K, by neutron diffraction, on a powder (Mori et al., Journal of Alloys and Compounds, 2000).", "A real order can be non-collinear, or repeat over a longer distance than any of the few arrangements that are calculated.", "An ordered moment that is measured by neutrons includes the orbital part, and in an antiferromagnet is lowered by zero-point fluctuations of the spins, while a calculated one is the spin within a sphere."], "ground_state": {"method": "r²SCAN+U", "program": "dft", "energy_above_hull_meV_per_atom": 0}, "notes_on_the_results": {"notes": ["By their coarse meshes of k-points, the list's energies can be several meV off.", "Spins are opposed in all of the Mn–Mn pairs at 3.69 Å and in all at 3.82 Å. The pairs that O bridges at over 140° are Mn–O–Mn at 3.82 Å (166°) and 3.90 Å (180°), all opposed; and Mn–O–Mn at 3.92 Å (166°), all parallel.", "This is the lowest state found from 13 collinear starts. The list's distances and energies, per Mn, are from rougher runs with fewer k-points, on the structure relaxed from parallel spins. With the two compared states relaxed and with the full k-points, this state lies 44 meV per Mn below parallel spins. The list leaves out further states, from +17.5 up.", "The electrons with a U may settle in several states, and this is the lowest that a search found in this cell."]}}